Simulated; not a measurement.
{"formula": "CaB6", "space_group": "Pm-3m", "property": "Seebeck coefficient against doping and temperature", "of": {"carriers": "holes"}, "method": {"name": "Boltzmann equation at a constant relaxation time, on r²SCAN's bands with spin–orbit coupling", "program": "The DFT code and BoltzTraP2 26.3.1", "known_error": "In our tests on six undoped semimetals at 300 K, it had the wrong sign in four, and missed the measured coefficients by 9 to 177 μV/K. In later tests with the DFT code on ScAs and WSi₂, whose bands overlap by over 1 eV, it had the right signs, and missed their small coefficients by up to 7 μV/K. In our tests on 18 doped crystals with gaps under 1 eV in r²SCAN, it missed 76 measured coefficients by 24 μV/K in the median, and nine in ten by under 100."}, "notes": ["BoltzTraP2 interpolated the bands from 158 k-points that symmetry leaves distinct, and misses further points near the edges by about 2 meV.", "Each mass is that of one parabolic band with as many holes and the same conductivity or Seebeck coefficient. Those are of the holes alone, and count the undoped crystal's own among them.", "While one sign of carrier conducts, the coefficient depends on how the relaxation time changes with energy, and not on its length. The second set of values has scattering in proportion to the density of states, which in doped crystals missed measurements by more, nearly always falling short, and sometimes had the wrong sign. Among undoped semimetals it had the measured sign in CoSi, NbP, NbAs, TaAs and ScAs, but on r²SCAN's bands not in Fe₂VAl.", "Doping only moves the Fermi level in the static crystal's bands, which is crude at 10²¹ per cm³. Phonon drag and polarons are left out, and whether the crystal can be so doped or so heated isn't calculated."], "caution": "Some of these results are doubtful; see the notes after them.", "structure": {"cell": {"a": 4.137}, "sites": [["Ca", "1a", 0, 0, 0], ["B", "6f", 0.2019, 0.5, 0.5]], "relaxed_in": "r²SCAN", "starting_structure": "a measured one from the Crystallography Open Database"}, "values": {"net_doping_per_cm3": [1e+18, 1e+19, 1e+20, 1e+21], "seebeck_coefficient_microvolt_per_K": {"300 K": [19, 34, 89, 36], "600 K": [19, 29, 96, 68], "900 K": [17, 23, 78, 95]}, "seebeck_coefficient_with_scattering_by_density_of_states_microvolt_per_K": {"300 K": [-29, -18, 47, 2], "600 K": [-37, -32, 14, 19], "900 K": [-46, -44, -17, 35]}, "conductivity_over_relaxation_time_1e18_per_ohm_m_s": {"300 K": [6.0, 6.1, 11, 76], "600 K": [11, 11, 14, 73], "900 K": [17, 17, 19, 70]}, "undoped_seebeck_coefficient_microvolt_per_K": {"300 K": 17, "600 K": 18, "900 K": 16}, "undoped_seebeck_coefficient_with_scattering_by_density_of_states_microvolt_per_K": {"300 K": -30, "600 K": -37, "900 K": -46}, "undoped_conductivity_over_relaxation_time_1e18_per_ohm_m_s": {"300 K": 5.9, "600 K": 11, "900 K": 17}, "undoped_carriers_of_each_sign_per_cm3": {"300 K": 2.7e+19, "600 K": 5.6e+19, "900 K": 9.6e+19}, "fermi_level_below_the_valence_band_top_eV": {"300 K": [0.01, 0.01, 0.07, 0.31], "600 K": [0.0, 0.0, 0.05, 0.3], "900 K": [-0.02, -0.01, 0.03, 0.28]}, "conductivity_mass_in_electron_masses": {"300 K": [0.26, 0.26, 0.29, 0.37], "600 K": [0.3, 0.3, 0.31, 0.39], "900 K": [0.33, 0.33, 0.34, 0.4]}, "seebeck_mass_in_electron_masses": {"300 K": [0.92, 0.92, 0.89, 1.2], "600 K": [0.95, 0.95, 0.96, 1.2], "900 K": [1.0, 1.0, 1.0, 1.2]}, "highest_power_factor_over_relaxation_time_1e10_W_per_m_K2_s": {"300 K": 11, "600 K": 36, "900 K": 64}, "doping_at_that_power_factor_per_cm3": {"300 K": 3e+20, "600 K": 6e+20, "900 K": 9e+20}, "seebeck_coefficient_at_that_power_factor_microvolt_per_K": {"300 K": 65, "600 K": 85, "900 K": 99}, "with_a_coefficient_of_at_least_100_microvolt_per_K": {"highest_power_factor_over_relaxation_time_1e10_W_per_m_K2_s": {"600 K": 34, "900 K": 64}, "doping_at_that_power_factor_per_cm3": {"600 K": 4e+20, "900 K": 9e+20}, "seebeck_coefficient_at_that_power_factor_microvolt_per_K": {"600 K": 101, "900 K": 100}}, "overlap_of_these_bands_eV": 0.02}, "ground_state": {"method": "r²SCAN", "program": "dft", "energy_above_hull_meV_per_atom": 0, "magnetic_order": "none"}, "notes_on_the_results": {"notes": ["The undoped crystal's own electrons and holes change the coefficient by 10 μV/K or more up to 10²⁰ per cm³ at 300 K, up to 10²⁰ at 600 K and up to 10²⁰ at 900 K, and the second set's often at heavier doping and lower temperature too. Those values hang on the overlap, and on giving electrons and holes the same relaxation time. r²SCAN can close a real gap. HSE06 gives these bands a gap of 0.37 eV.", "The bands have an overlap of 0.02 eV, against a gap or overlap of under 0.05 eV without spin–orbit coupling. A narrow gap or an overlap can change much with the method, and these results with it.", "Within 0.3 eV of their top, the valence bands have maxima at a point near k = (0.44, 0, 0) (6 valleys). Here k is in the reciprocal axes of the conventional cell. Valleys with a barrier of under 15 meV between them count as one.", "If the real crystal has a gap, even HSE06 may leave it too narrow or closed, since the structure was relaxed without one, which can move the bonds that set it.", "The undoped values hang on the overlap, and the coefficient above all on the assumption that electrons and holes have the same relaxation time. At 300, 600 and 900 K the two sets disagree even in its sign, so the bands alone don't settle it.", "The highest power factor is sought among the dopings of 10¹⁷ to 10²¹ per cm³ that give the coefficient the carriers' own sign, and leave the Fermi level within 0.5 eV of the overlap. At 300, 600 and 900 K its coefficient is under 100 μV/K in size, so the carriers' own conduction of heat would leave a poor thermoelectric.", "The remaining notes are on the crystal's structure and ground state.", "The ground state's bands, in r²SCAN, touch or overlap only slightly, and that functional can close a real gap."]}, "run_times": {"this_property": ["r²SCAN+SOC single point with band energies, 3 runs (7 atoms, 686 k-points): from 4 s (bands at 35 k-points) to 7 s (bands at 53 k-points) on 16 vCPUs (AMD EPYC), summing to 17 s.", "r²SCAN+SOC single point with band energies (7 atoms, 686 k-points, bands at 22 k-points): 13 s on 4 vCPUs (AMD EPYC).", "BoltzTraP2, band interpolation and Boltzmann transport (7 atoms, 4 bands, 158 irreducible k-points): 22 s on 4 vCPUs (AMD EPYC).", "BoltzTraP2, band interpolation and search for valleys (7 atoms, 4 bands, 158 irreducible k-points): 22 s on 4 vCPUs (AMD EPYC).", "Together these used 8.3 vCPU-minutes."]}}